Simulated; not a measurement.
{"formula": "K3Cu3Th2S7", "space_group": "Cmcm", "property": "relaxed structure and ground state", "method": {"name": "vdW-DF2", "program": "VASP 6.6.1", "in_general": "The crystal is relaxed with density functional theory in VASP, a plane-wave PAW code, using vdW-DF2, a nonlocal van der Waals functional, with spin. DFT starts from a learned potential's guess (PET-MAD or PET-OMat) where that lies near the starting structure, and from the starting structure too where the guess goes far. A few collinear magnetic orders are tried wherever a moment survives, and the relaxation keeps the starting symmetry unless such an order lowers it. All this is at 0 K, for perfectly ordered crystals, without zero-point energy, spin–orbit coupling or a Hubbard U. VASP gives the energies, forces and stresses, and our own optimiser moves the atoms and the cell, with the stress corrected for the finite cutoff.", "caveats": ["Its structure was published in Pbcn, which lies within 0.1 Å of Cmcm, the group used here."]}, "notes": ["Thorium has no stable isotope, so this crystal is radioactive."], "structure": {"cell": {"a": 4.179, "b": 14.374, "c": 25.411}, "sites": [["K", "4c", 0, 0.0685, 0.25], ["K", "8f", 0, 0.4544, 0.5624], ["Cu", "4c", 0, 0.3441, 0.25], ["Cu", "8f", 0, 0.2633, 0.0369], ["Th", "8f", 0, 0.1915, 0.6423], ["S", "4c", 0, 0.7458, 0.25], ["S", "8f", 0, 0.1372, 0.5341], ["S", "8f", 0, 0.1803, 0.1205], ["S", "8f", 0, 0.4351, 0.1713]], "relaxed_in": "vdW-DF2", "starting_structure": "a calculated one from the Materials Project", "before_relaxation": {"space_group": "Cmcm", "cell": {"a": 4.068, "b": 14.262, "c": 24.76}, "sites": [["K", "4c", 0, 0.0692, 0.25], ["K", "8f", 0, 0.4539, 0.5622], ["Cu", "4c", 0, 0.3406, 0.25], ["Cu", "8f", 0, 0.2633, 0.0376], ["Th", "8f", 0, 0.1908, 0.6419], ["S", "4c", 0, 0.7488, 0.25], ["S", "8f", 0, 0.1426, 0.5326], ["S", "8f", 0, 0.1825, 0.12], ["S", "8f", 0, 0.4334, 0.1726]]}}, "values": {"volume_Å3_per_atom": 25.44, "density_g_per_cm3": 4.34, "formation_energy_eV_per_atom": -1.495, "band_gap_eV": 1.54, "least_direct_gap_eV": 1.54, "magnetic_order": "none"}, "measured": ["Measured at an unlisted temperature, in space group Pbcn: a = 4.051 Å, b = 14.023 Å and c = 24.633 Å (Selby et al., Inorganic Chemistry, 2005; COD 4309517). The relaxed volume is 9.1% larger. The relaxed crystal is more symmetric than the measured one: its cell's shape differs by strains of up to 0.4%, and its atoms are displaced by up to 0.05 Å. The measured crystal has twice as many atoms in its primitive cell."], "notes_on_the_results": {"notes": ["Relaxed K₃Cu₃Th₂S₇: space group Cmcm, 30 atoms in the primitive cell, 25.44 Å³ per atom, 4.34 g/cm³", "Neighbours: K1 has 8 S (2 at 3.30, 4 at 3.47 and 2 at 3.66 Å). K2 has 7 S at 3.19 to 3.48 Å and 1 K at 3.43 Å. Cu1 has 4 S (2 at 2.39 and 2 at 2.52 Å) [CuS₄ tetrahedron]. Cu2 has 4 S (1 at 2.44, 2 at 2.53 and 1 at 2.56 Å), 2 Cu at 2.83 Å and 2 Th at 3.46 Å [CuS₄ tetrahedron, angles 106 to 112°]. Th has 6 S at 2.84 to 2.88 Å and 4 Cu (2 at 3.46 and 2 at 3.48 Å) [ThS₆ octahedron, angles 86 to 95°]. S1 has 2 Cu at 2.52 Å (112° apart), 2 Th at 2.88 Å and 2 K at 3.30 Å. S2 has 3 Cu (2 at 2.53 and 1 at 2.56 Å), 1 Th at 2.86 Å and 4 K (2 at 3.43 and 2 at 3.48 Å). S3 has 1 Cu at 2.44 Å, 2 Th at 2.84 Å and 3 K (2 at 3.21 and 1 at 3.66 Å). S4 has 1 Cu at 2.39 Å, 2 Th at 2.87 Å and 3 K (1 at 3.19 and 2 at 3.47 Å). The shortest K–Cu distance is 3.73 Å.", "Formation energy: −1.495 eV per atom, from bcc K (space group Im-3m), fcc Cu (space group Fm-3m), fcc Th (space group Fm-3m) and orthorhombic S₈ (space group Fddd).", "Magnetism: no moments survive from a start with parallel spins.", "Band gap (vdW-DF2): 1.54 eV, direct, at the zone-boundary point k = (0, 1, 0). Here k is in the reciprocal axes of the conventional cell."]}, "run_times": {"this_calculation": ["The learned potential PET-MAD, first guess at the structure, which DFT may not use (30 atoms): 20 s on 4 vCPUs (AMD EPYC).", "VASP, vdW-DF2 single point, 2 runs (30 atoms): 3.4 min (12 k-points, spin-polarised, light settings) and 11 min (40 k-points) on 32 vCPUs.", "The learned potential PET-OMat, finite-difference Hessian to precondition DFT's relaxation (30 atoms): 12 s on 4 vCPUs (Intel Xeon).", "VASP, vdW-DF2 relaxation (30 atoms, 12 k-points, 5 steps): 16 min on 32 vCPUs (AMD EPYC).", "VASP, vdW-DF2 single point with band energies (30 atoms, 20 k-points, bands at 65 k-points): 22 min on 32 vCPUs (AMD EPYC).", "Together these used 28 vCPU-hours."]}}